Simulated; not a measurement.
{"reaction": "YCl2(OiPr) → YCl2 + OiPr", "what": "Loss of OiPr from dichloro(isopropoxo)yttrium as a radical, in the gas", "ligands": {"OiPr": "isopropoxo"}, "about": "Each species is calculated as one uncharged molecule in vacuum, in its lowest form found, whatever its form in a real solid, liquid or vapour. Molecules are chosen to fill series, and some have never been made.", "series": ["Loss of OiPr from MCl2(OiPr) as a radical, in the gas", "Loss of X from YCl2X as a radical, in the gas", "Loss of OiPr from Y(OiPr)Z2 as a radical, in the gas"], "method": {"program": "The DFT code, in Gaussian basis sets, with all electrons and scalar relativity (X2C).", "structures": "Shapes, conformers and spins were searched with the learned potential OrbMol-v2. The lowest few of each spin were then relaxed in PBE0-D3(BJ), which also gave the harmonic vibrations. That used x2c-TZVPPall on C and H, and the energies' basis on other atoms.", "energies": "Single points on those structures, each with a search for lower electronic states, in x2c-TZVPPall (quadruple zeta from K on) with added diffuse functions, and with no counterpoise correction. Open shells are unrestricted, and so is a singlet where that lowers it. Each species has the spin that is lowest in ωB97M-V, which is the main method. ωB97M(2) is a double hybrid. Its second-order term can fail badly for a partly filled d shell, above all in the first row.", "CCSD(T)": "On restricted Hartree–Fock orbitals, in x2c-TZVPPall, plus MP2's change on going to x2c-QZVPPall with added diffuse functions. Hf to Hg instead have cc-pwCVTZ-PP and cc-pwCVQZ-PP, with core potentials. The valence is correlated, with any shells just under it, and the rest is frozen. It isn't extrapolated to a complete basis.", "thermal_terms": "An ideal gas at 1 bar, of rigid rotors with PBE0-D3(BJ)'s unscaled harmonic vibrations. The entropy of modes under about 100 cm⁻¹ is damped by Grimme's formula. Only one conformer counts, so entropies and free energies of floppy molecules are rough. All the methods share these terms, and the spin–orbit shift.", "charges_and_bond_orders": "Intrinsic charges and spin populations come from the DFT code's own form of intrinsic atomic orbitals, and bond orders are Wiberg–Mayer indices in similar orbitals.", "spin_orbit_coupling": "Its shift is that of self-consistent two-component PBE0, in a triple-zeta basis with spin–orbit core potentials on heavy atoms. A light degenerate radical has its first-order lowering instead, and a free F, Cl or Br atom has its hydride's shift plus that lowering (an atom's from the DFT code's built-in PBE atom)."}, "check_against_measurements": "This reaction counts as unchecked, as the check had too few cases like it. On 30 measured transition metals' bond enthalpies (nearly all to F, Cl or methyl, and none of them to Zr or Hf), ωB97M-V is off by a mean of 18 kJ/mol (4.8%), and passes the marks that were set beforehand.", "check_of_the_search": "Of 139 random reactions that were searched again, with 2.5 times the effort and other random starts, 0 of 263 species and 2 of 32 saddles came out over 4 kJ/mol lower. The largest fall in a barrier was 41 kJ/mol (13%). The reaction enthalpies moved by a mean of 0.1 kJ/mol (0.04%). That leaves out 1 whose repeat hadn't ended.", "products_less_reactants": {"enthalpy_at_298_K_kJ_per_mol": {"ωB97M-V": 499.3, "PBE0-D3(BJ)": 478.2, "r²SCAN-D4": 477.3, "ωB97M(2)": 495.7, "CCSD(T)": 505.9}, "agreement": "The 5 values agree on its sign. They span 29 kJ/mol, or 6% of ωB97M-V's.", "its_parts_kJ_per_mol": {"ωB97M-V electronic energy": 509.0, "spin–orbit shift": 0.0, "PBE0-D3(BJ) zero-point energy": -8.8, "heating to 298 K": -0.9}, "PBE0-D3(BJ)_entropy_at_298_K_J_per_mol_K": 158, "ωB97M-V_Gibbs_energy_at_1_bar_kJ_per_mol": {"298 K": 452, "500 K": 417, "700 K": 382}, "D3(BJ)_dispersion's_part_of_PBE0's_value_kJ_per_mol": 6.5}, "the_broken_bond_in_PBE0-D3(BJ)": {"ligand": "OiPr", "distances_Å": {"Y–O": 1.967}, "bond_order": 1.05, "relaxed_force_constant_N_per_m": 350, "ligand's_intrinsic_charge_e": -0.37, "ligand's_Bader_charge_e": -0.67, "electronic_energy_to_part_the_unrelaxed_fragments_kJ_per_mol": 495, "their_relaxation_afterwards_kJ_per_mol": {"the rest": -3, "the ligand": -5}}, "ceilings_on_the_rate": {"method": "A rough ceiling, as no path was searched: the equilibrium constant, times the rate at which the two products would rejoin if every collision of hard spheres 5 Å across did so, and at most kT/h. A barrier to rejoining, a change of spin or the need to line up makes the real rate lower, perhaps by powers of ten. It's the forward rate alone, in the high-pressure limit, so a small molecule at a reactor's pressure can be far slower, and a surface far faster. The rates aren't checked against measurements, and an error of 10 kJ/mol changes one 8-fold at 300 °C. The methods share their entropies, whose error can be tenfold too, and isn't in the spread.", "200 °C": {"log10_of_the_rate_per_s": {"ωB97M-V": -36.8, "PBE0-D3(BJ)": -34.4, "r²SCAN-D4": -34.3, "ωB97M(2)": -36.4, "CCSD(T)": -37.5}, "spread_across_methods_in_powers_of_ten": 3.2, "in_ωB97M-V": {"set_by": "the products' parting", "ΔH_kJ_per_mol": 497, "log10_of_the_prefactor_of_exp(−ΔH/RT)_per_s": 18.1}}, "300 °C": {"log10_of_the_rate_per_s": {"ωB97M-V": -27.1, "PBE0-D3(BJ)": -25.2, "r²SCAN-D4": -25.1, "ωB97M(2)": -26.8, "CCSD(T)": -27.7}, "spread_across_methods_in_powers_of_ten": 2.6, "in_ωB97M-V": {"set_by": "the products' parting", "ΔH_kJ_per_mol": 496, "log10_of_the_prefactor_of_exp(−ΔH/RT)_per_s": 18.1}}, "400 °C": {"log10_of_the_rate_per_s": {"ωB97M-V": -20.3, "PBE0-D3(BJ)": -18.7, "r²SCAN-D4": -18.6, "ωB97M(2)": -20.0, "CCSD(T)": -20.8}, "spread_across_methods_in_powers_of_ten": 2.2, "in_ωB97M-V": {"set_by": "the products' parting", "ΔH_kJ_per_mol": 495, "log10_of_the_prefactor_of_exp(−ΔH/RT)_per_s": 18.1}}}, "species": [{"species": "YCl2(OiPr)", "name": "dichloro(isopropoxo)yttrium", "formula": "C3H7Cl2OY", "spin": "singlet", "starts_relaxed": {"by the learned potential": 32, "by DFT, until clearly higher": 2}, "in_PBE0-D3(BJ)": {"bonds_to_the_centre": [{"ligand": "Cl", "count": 2, "distances_Å": {"Y–Cl": 2.467}, "bond_order": 0.85, "relaxed_force_constant_N_per_m": 174, "ligand's_intrinsic_charge_e": -0.49}, {"ligand": "OiPr", "count": 1, "distances_Å": {"Y–O": 1.967}, "bond_order": 1.05, "relaxed_force_constant_N_per_m": 350, "ligand's_intrinsic_charge_e": -0.37}], "angles_degrees": {"Cl–Y–Cl": [124], "Cl–Y–O": [118]}, "centre's_charge_e": {"intrinsic": 1.35, "Bader": 2.18}, "dipole_moment_D": 3.46, "highest_filled_level_eV": -8.23, "orbital_gap_eV": 5.98, "zero_point_energy_kJ_per_mol": 261.5, "entropy_at_298_K_J_per_mol_K": 451, "strongest_harmonic_infrared_bands_[cm⁻¹,km/mol]": [[370, 139], [1045, 145], [1181, 85], [1202, 324], [3132, 56]], "atoms_Å": "Y 0.000 0.000 0.000; Cl -1.909 1.395 0.705; Cl 1.073 -1.695 1.434; C 2.674 -0.053 -3.135; C 1.203 0.316 -3.131; C 0.393 -0.566 -4.062; O 0.690 0.225 -1.828; H 3.098 0.050 -4.136; H 3.235 0.592 -2.458; H 2.803 -1.089 -2.811; H 1.099 1.358 -3.460; H 0.483 -1.613 -3.764; H 0.747 -0.472 -5.091; H -0.662 -0.286 -4.037"}}, {"species": "YCl2", "name": "yttrium dichloride", "formula": "Cl2Y", "spin": "doublet", "⟨S²⟩_in_ωB97M-V": 0.75, "starts_relaxed": {"by the learned potential": 8, "by DFT, until clearly higher": 3}, "in_PBE0-D3(BJ)": {"bonds_to_the_centre": [{"ligand": "Cl", "count": 2, "distances_Å": {"Y–Cl": 2.416}, "bond_order": 1.0, "relaxed_force_constant_N_per_m": 193, "ligand's_intrinsic_charge_e": -0.42}], "angles_degrees": {"Cl–Y–Cl": [125]}, "centre's_charge_e": {"intrinsic": 0.84, "Bader": 1.48}, "centre's_intrinsic_spin_population": 1.0, "dipole_moment_D": 3.05, "highest_filled_level_eV": -5.04, "orbital_gap_eV": 2.55, "zero_point_energy_kJ_per_mol": 4.7, "entropy_at_298_K_J_per_mol_K": 309, "strongest_harmonic_infrared_bands_[cm⁻¹,km/mol]": [[350, 23], [376, 106]], "atoms_Å": "Y 0.000 0.000 0.000; Cl 2.415 -0.073 0.029; Cl -1.364 0.538 -1.920"}}, {"species": "OiPr", "name": "isopropoxyl radical", "formula": "C3H7O", "smiles": "CC(C)[O]", "spin": "doublet", "⟨S²⟩_in_ωB97M-V": 0.754}], "run_times": ["search over shapes, conformers and spins, with the learned potential OrbMol-v2, 3 runs (3 to 14 atoms): 12 to 61 s each on 4 vCPUs (AMD EPYC).", "PBE0-D3(BJ) relaxations and vibrations, in the DFT code (14 atoms): 239 s on 8 vCPUs (AMD EPYC).", "single points in four functionals, with PBE0's charges and bond orders, in the DFT code (14 atoms): 99 s on 8 vCPUs (AMD EPYC).", "PBE0-D3(BJ) relaxations and vibrations, in the DFT code, 2 runs (3 to 11 atoms): 35 to 136 s each on 4 vCPUs (AMD EPYC).", "single points in four functionals, with PBE0's charges and bond orders, in the DFT code, 2 runs (3 to 11 atoms): 49 to 52 s each on 4 vCPUs (AMD EPYC).", "PBE0 single points without and with spin–orbit coupling, in the DFT code, 3 runs (3 to 14 atoms): 17 to 33 s each on 4 vCPUs (AMD EPYC).", "CCSD(T) in a triple-zeta basis, and MP2 in a quadruple-zeta one, in the DFT code (14 atoms): 209 s on 16 vCPUs (AMD EPYC).", "CCSD(T) in a triple-zeta basis, and MP2 in a quadruple-zeta one, in the DFT code, 2 runs (3 to 11 atoms): 43 to 95 s each on 8 vCPUs (AMD EPYC).", "PBE0-D3(BJ) single points of the two unrelaxed fragments, in the DFT code (3 atoms): 15 s on 4 vCPUs (AMD EPYC)."]}